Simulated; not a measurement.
{"material": "amorphous SiO₂/largely crystalline HfO₂ with an oxide layer of 75% Ba and 25% Ta", "family": "dipole layers between amorphous silica and largely crystalline hafnia", "design": {"dopant": "Ta", "codopant": "Ba", "share": 75}, "added_cations_1e14_per_cm2": {"Ba": 5.44, "Ta": 1.81}, "method": "Learned potentials made this structure. NEP89 quenched the two films, and PET-MAD relaxed them, and then, with every mass set to 25 u, melted the middle of the stack at 5000 K, held it at 3200 K for 4.5 ps, cooled it to 1400 K in 9 ps and then to 100 K, and relaxed it. r²SCAN at 500 eV (PAW, Γ point, dipole correction) then relaxed it for up to 12 steps, towards 0.12 eV/Å. Atoms tagged 0 stayed where the potentials put them, and those tagged 2 moved as one body. The undoped stacks' and crystalline oxides' values were calculated beforehand in the DFT code, with the same PAW files. A threshold shift is the vacuum step of a blank, which is the same stack with a layer of HfO₂, less this stack's.", "check_against_measurements": "This method missed its check: for six elements, differences between mean shifts were 0.32 V off, where 0.25 was allowed and predicting no change gives 0.44. That supports a large change's direction, and not its size. The other quantities are unchecked. No measured shift was compared for Ba.", "limits": "There is no silicon channel, gate metal or fixed charge, and the layer was put at the interface by hand. The potentials have no explicit long-range electrostatics. PET-MAD's energies favour large dipoles more than r²SCAN's do, so it probably exaggerates differences between layers. The slab's free faces can set its gap. The melt's height is fixed by an assumed volume for each oxide, which the added thickness mostly repeats.", "note": "This is one small glass. Its step scatters from glass to glass by 0.6 to 1.2 V, depending on the layer, so only the mean of many is a prediction. A state's shares are as the DFT code divides it among the atoms, and another division would give other shares.", "zero_of_the_shifts": "The blank only adds HfO₂ to HfO₂, which should shift nothing, yet its vacuum step lies 0.26 ± 0.05 V from that of the stack with no layer, for an unknown cause. So the zero of these shifts is unsure by about that much, and those from the blank were mostly more negative than the measured ones.", "threshold_shift_of_all_cells_V": {"mean": -1.09, "standard_error": 0.079, "cells": 127, "mean_from_the_stack_with_no_layer": -0.825}, "r2SCAN": {"vacuum_step_hafnia_less_silica_eV": -0.251, "slab_gap_eV": 4.058, "highest_filled_state_shares": {"Si": 0.0, "O": 0.92, "Hf": 0.02, "Ba": 0.06, "Ta": 0.0}, "lowest_empty_state_shares": {"Si": 0.26, "O": 0.7, "Hf": 0.01, "Ba": 0.02, "Ta": 0.01}, "threshold_shift_V": -1.77, "largest_force_left_eV_per_angstrom": 0.12, "dopants": {"Ba": {"effective_coordination_number": 5.28, "oxygen_bond_angstrom": 2.695, "share_of_its_oxygens_on_Si": 0.38, "share_of_its_oxygens_on_Hf": 0.54}, "Ta": {"effective_coordination_number": 4.15, "oxygen_bond_angstrom": 1.873, "share_of_its_oxygens_on_Si": 0.33, "share_of_its_oxygens_on_Hf": 0.33}}, "Si_O_Si_bridges": 44, "oxygens_on_one_Si": 8, "O_O_bonds": 0}, "structure_from_the_learned_potentials": {"cell_angstrom": [10.5, 10.5, 30.0], "elements": "Si O O Si O O Si O O O O O O O O O O O Si Si O Si O O O O Si Si O O Si O O Si Si O Si O Si Si O O O O Si Si O O O O O O O Si Si O O O Si Si Si O O Si O O O Si O O O Si O Hf Hf O Hf O O O Hf O O Hf O O O O O O Hf Hf Hf O O O O Hf O Hf Hf O O Hf Hf O O Hf O Hf Hf O Hf O Hf O Hf O O O O O Hf O O Hf O O O Hf O O O O O O O O O O O Hf O Hf O O Ba Ba O O Ba Ta Ba O Ta O Ba O Ba O O O O", "tags": "1101100101110010011011110110010001000101000001111001001000110110100010101112221221122122211212112222111212211222211211112211221211212112212211121111111111111111111", "positions_angstrom": [[3.894, 8.884, 13.224], [3.636, 6.813, 9.927], [6.627, 9.704, 5.599], [10.477, 0.765, 11.434], [10.037, 6.181, 12.22], [6.718, 4.893, 7.793], [4.509, 2.993, 8.506], [5.894, 2.852, 9.312], [7.6, 8.615, 7.891], [3.149, 2.5, 12.511], [5.425, 4.479, 12.234], [7.389, 9.762, 10.575], [5.556, 5.339, 5.456], [1.045, 4.351, 6.116], [4.15, 9.562, 9.957], [8.348, 3.036, 8.456], [1.243, 9.675, 5.73], [7.4, 4.452, 10.519], [0.159, 5.89, 10.766], [0.204, 8.68, 6.506], [4.652, 8.124, 11.986], [7.952, 9.836, 12.17], [3.608, 10.462, 12.905], [8.96, 7.909, 9.842], [4.457, 6.346, 7.575], [9.011, 0.596, 12.082], [4.65, 8.036, 10.382], [7.862, 9.688, 6.676], [9.864, 2.401, 6.419], [9.83, 4.883, 9.74], [4.021, 10.445, 8.615], [7.293, 3.114, 6.008], [2.915, 6.08, 5.482], [0.384, 3.602, 9.903], [3.371, 5.82, 8.638], [4.822, 3.277, 6.926], [7.117, 3.914, 9.036], [0.205, 9.968, 10.446], [1.555, 5.878, 6.372], [6.996, 4.712, 12.127], [3.652, 4.265, 9.055], [3.831, 10.454, 5.495], [1.917, 5.953, 7.953], [3.85, 1.557, 8.705], [6.113, 4.17, 6.454], [2.522, 1.208, 13.166], [6.119, 7.67, 9.8], [8.808, 6.624, 14.596], [6.787, 10.215, 13.164], [1.891, 1.73, 6.348], [5.171, 9.845, 7.634], [1.335, 4.659, 10.833], [8.015, 0.734, 7.164], [0.844, 2.901, 6.853], [8.76, 6.902, 13.037], [9.223, 9.119, 5.998], [2.683, 10.059, 7.78], [0.941, 3.118, 8.466], [10.454, 8.568, 9.657], [7.481, 8.516, 9.517], [2.395, 0.167, 6.293], [0.807, 7.281, 10.203], [8.756, 8.488, 12.606], [8.362, 2.306, 6.985], [1.081, 0.728, 12.608], [4.749, 7.971, 5.576], [0.517, 7.113, 6.115], [4.431, 6.442, 5.961], [7.414, 6.259, 12.389], [0.293, 8.938, 8.113], [0.043, 2.23, 10.689], [5.069, 9.499, 6.035], [10.372, 8.922, 18.797], [6.433, 2.048, 20.449], [8.708, 3.001, 14.971], [3.711, 9.12, 22.725], [4.828, 7.371, 23.014], [6.193, 0.368, 24.486], [2.323, 7.319, 20.615], [3.709, 5.625, 22.726], [4.826, 0.37, 23.011], [7.61, 3.618, 20.126], [2.553, 1.678, 19.252], [7.492, 9.114, 24.115], [3.711, 2.122, 22.723], [10.303, 7.309, 20.87], [8.961, 5.617, 22.726], [6.237, 2.114, 22.528], [8.636, 0.364, 24.536], [8.718, 1.15, 15.57], [9.031, 7.404, 18.953], [2.243, 9.118, 24.118], [1.2, 5.622, 20.345], [3.387, 3.872, 24.538], [4.15, 0.421, 16.972], [5.103, 3.905, 20.873], [8.636, 3.862, 24.535], [4.826, 3.873, 23.011], [8.641, 7.366, 24.542], [7.488, 2.113, 24.112], [4.032, 0.325, 19.027], [5.193, 2.144, 18.907], [2.453, 1.412, 14.819], [2.24, 2.12, 24.114], [3.821, 7.365, 19.155], [0.944, 3.871, 24.487], [8.963, 9.114, 22.725], [1.037, 8.98, 20.387], [2.845, 5.886, 15.222], [10.08, 7.366, 23.017], [10.076, 3.865, 23.012], [0.992, 9.109, 22.534], [7.491, 5.615, 24.115], [10.285, 2.384, 18.672], [6.484, 9.211, 20.465], [3.392, 7.373, 24.544], [0.926, 2.226, 20.326], [7.49, 0.387, 20.138], [7.622, 7.575, 20.411], [4.964, 0.357, 20.907], [6.239, 9.112, 22.53], [6.199, 7.366, 24.488], [3.786, 3.879, 19.14], [2.293, 3.855, 20.526], [6.194, 3.869, 24.486], [2.24, 5.621, 24.118], [0.272, 0.361, 20.87], [0.987, 2.114, 22.53], [8.494, 3.975, 16.792], [9.084, 4.006, 18.764], [6.238, 5.616, 22.529], [4.666, 8.692, 14.658], [0.989, 5.614, 22.532], [10.26, 3.958, 20.813], [2.584, 8.022, 13.563], [3.387, 0.372, 24.536], [8.96, 2.113, 22.722], [5.3, 9.131, 18.9], [0.949, 7.365, 24.493], [0.945, 0.37, 24.487], [10.48, 3.49, 14.754], [6.461, 5.606, 20.351], [5.096, 7.292, 20.832], [10.077, 0.365, 23.012], [7.786, 5.686, 18.801], [7.727, 3.672, 13.181], [3.135, 5.18, 12.695], [0.236, 0.18, 16.856], [5.429, 2.14, 15.06], [1.514, 8.312, 16.21], [5.642, 1.843, 12.224], [3.89, 1.965, 15.979], [6.671, 6.118, 16.489], [2.691, 9.321, 19.209], [3.088, 7.666, 15.578], [3.565, 3.4, 17.11], [0.32, 5.693, 15.942], [8.091, 8.051, 17.375], [6.742, 10.009, 15.812], [2.641, 5.636, 18.813], [10.341, 5.674, 18.704], [5.129, 5.535, 18.874], [4.181, 7.513, 17.134]]}, "structure_after_r2SCAN": {"cell_angstrom": [10.5, 10.5, 30.0], "elements": "Si O O Si O O Si O O O O O O O O O O O Si Si O Si O O O O Si Si O O Si O O Si Si O Si O Si Si O O O O Si Si O O O O O O O Si Si O O O Si Si Si O O Si O O O Si O O O Si O Hf Hf O Hf O O O Hf O O Hf O O O O O O Hf Hf Hf O O O O Hf O Hf Hf O O Hf Hf O O Hf O Hf Hf O Hf O Hf O Hf O O O O O Hf O O Hf O O O Hf O O O O O O O O O O O Hf O Hf O O Ba Ba O O Ba Ta Ba O Ta O Ba O Ba O O O O", "tags": "1101100101110010011011110110010001000101000001111001001000110110100010101112221221122122211212112222111212211222211211112211221211212112212211121111111111111111111", "positions_angstrom": [[3.827, 9.032, 13.021], [3.625, 6.8, 9.926], [6.627, 9.704, 5.599], [10.363, 0.791, 11.342], [9.997, 6.166, 12.147], [6.718, 4.893, 7.793], [4.509, 2.993, 8.506], [5.9, 2.852, 9.307], [7.6, 8.615, 7.891], [3.179, 2.56, 11.941], [5.442, 4.539, 12.221], [7.409, 9.702, 10.57], [5.556, 5.339, 5.456], [1.045, 4.351, 6.116], [4.144, 9.53, 9.924], [8.348, 3.036, 8.456], [1.243, 9.675, 5.73], [7.39, 4.533, 10.473], [0.103, 5.899, 10.693], [0.204, 8.68, 6.506], [4.67, 8.126, 11.941], [7.919, 9.796, 12.192], [3.661, 10.612, 12.638], [8.95, 7.826, 9.807], [4.457, 6.346, 7.575], [8.957, 0.585, 12.103], [4.66, 8.019, 10.347], [7.862, 9.688, 6.676], [9.864, 2.401, 6.419], [9.785, 4.934, 9.619], [4.021, 10.445, 8.615], [7.293, 3.114, 6.008], [2.915, 6.08, 5.482], [0.282, 3.612, 9.85], [3.371, 5.82, 8.638], [4.822, 3.277, 6.926], [7.117, 3.914, 9.036], [0.064, 9.979, 10.378], [1.555, 5.878, 6.372], [7.001, 4.779, 12.076], [3.652, 4.265, 9.055], [3.831, 10.454, 5.495], [1.917, 5.953, 7.953], [3.85, 1.557, 8.705], [6.113, 4.17, 6.454], [2.563, 1.363, 12.759], [6.111, 7.627, 9.75], [8.88, 6.5, 14.56], [6.692, 10.165, 13.103], [1.891, 1.73, 6.348], [5.171, 9.845, 7.634], [1.232, 4.633, 10.792], [8.015, 0.734, 7.164], [0.844, 2.901, 6.853], [8.785, 6.895, 13.04], [9.223, 9.119, 5.998], [2.683, 10.059, 7.78], [0.941, 3.118, 8.466], [10.419, 8.548, 9.64], [7.482, 8.468, 9.511], [2.395, 0.167, 6.293], [0.806, 7.283, 10.174], [8.781, 8.489, 12.633], [8.362, 2.306, 6.985], [1.101, 0.805, 12.358], [4.749, 7.971, 5.576], [0.517, 7.113, 6.115], [4.431, 6.442, 5.961], [7.402, 6.317, 12.384], [0.293, 8.938, 8.113], [-0.184, 2.254, 10.592], [5.069, 9.499, 6.035], [9.892, 9.108, 18.359], [5.912, 2.241, 20.014], [8.461, 2.973, 14.884], [3.234, 9.315, 22.298], [4.351, 7.567, 22.586], [5.716, 0.564, 24.059], [1.845, 7.516, 20.191], [3.232, 5.82, 22.298], [4.349, 0.566, 22.584], [7.105, 3.803, 19.786], [2.074, 1.856, 18.838], [7.015, 9.309, 23.687], [3.234, 2.318, 22.296], [9.823, 7.507, 20.446], [8.484, 5.813, 22.298], [5.76, 2.31, 22.1], [8.159, 0.56, 24.109], [8.296, 1.146, 15.441], [8.57, 7.578, 18.524], [1.766, 9.314, 23.691], [0.725, 5.83, 19.943], [2.91, 4.068, 24.11], [3.672, 0.591, 16.578], [4.604, 4.074, 20.446], [8.159, 4.058, 24.108], [4.349, 4.068, 22.584], [8.164, 7.562, 24.115], [7.011, 2.309, 23.685], [3.533, 0.5, 18.614], [4.712, 2.351, 18.402], [2.457, 1.771, 14.356], [1.763, 2.316, 23.686], [3.352, 7.565, 18.747], [0.467, 4.066, 24.06], [8.486, 9.309, 22.298], [0.539, 9.176, 19.952], [2.62, 6.021, 14.791], [9.603, 7.561, 22.59], [9.599, 4.061, 22.585], [0.514, 9.304, 22.107], [7.014, 5.81, 23.687], [9.864, 2.601, 18.264], [6.012, 9.409, 20.049], [2.915, 7.568, 24.117], [0.465, 2.405, 19.912], [6.984, 0.596, 19.673], [7.154, 7.794, 19.973], [4.476, 0.578, 20.473], [5.762, 9.308, 22.103], [5.722, 7.562, 24.06], [3.301, 4.098, 18.74], [1.809, 4.058, 20.108], [5.717, 4.064, 24.058], [1.763, 5.816, 23.69], [-0.216, 0.549, 20.44], [0.51, 2.31, 22.102], [8.06, 4.074, 16.525], [8.62, 4.182, 18.484], [5.762, 5.811, 22.102], [4.456, 8.804, 14.494], [0.512, 5.81, 22.104], [9.775, 4.148, 20.406], [2.401, 8.318, 13.221], [2.91, 0.567, 24.109], [8.483, 2.309, 22.294], [4.824, 9.334, 18.486], [0.472, 7.561, 24.065], [0.468, 0.566, 24.06], [10.32, 3.1, 14.933], [5.981, 5.804, 19.94], [4.628, 7.5, 20.412], [9.6, 0.56, 22.585], [7.327, 5.849, 18.432], [7.757, 3.686, 13.025], [3.143, 5.208, 12.446], [0.011, 0.394, 16.402], [5.294, 2.451, 14.939], [1.146, 8.381, 15.847], [5.743, 1.886, 12.152], [3.678, 2.245, 15.719], [6.344, 6.172, 16.03], [2.201, 9.51, 18.779], [2.731, 7.814, 15.2], [3.042, 3.691, 16.703], [0.398, 5.372, 15.905], [7.548, 8.173, 16.995], [6.331, 10.13, 15.855], [2.137, 5.832, 18.371], [9.871, 5.856, 18.328], [4.646, 5.719, 18.481], [3.782, 7.646, 16.772]]}, "run_times": ["melt and quench of 2 cells with the learned potential PET-MAD, 64 runs (163 atoms): 2,052 to 5,131 s each on 4 vCPUs (AMD EPYC, Intel Xeon).", "r²SCAN relaxation, 128 runs (163 atoms): 124 to 1,197 s each on 16 vCPUs (AMD EPYC, Intel Xeon).", "HSE06 single point, 4 runs (163 atoms): 412 to 1,347 s each on 16 vCPUs (AMD EPYC, Intel Xeon)."]}